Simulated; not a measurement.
{"formula": "SiP2O7", "space_group": "P6_3/m", "property": "second-order optical susceptibility", "method": {"name": "the symmetry of the structure as r²SCAN relaxed it, within 0.03 Å", "program": "dft", "known_error": "It is exact for that structure, but the relaxation can lose a weak distortion, and can't find one that the starting structure's symmetry forbids."}, "notes": ["The remaining notes are on the crystal's structure and ground state.", "A real form can lie above another if it is made at high pressure or temperature. DFT can also misrank two forms, as r²SCAN puts rutile above anatase, and hcp Co above bcc.", "The gap in r²SCAN is typically 20 to 30% too narrow, by our tests."], "values": {"powder_d_pm_per_V": 0.0, "largest_d_with_pump_and_harmonic_polarised_alike_pm_per_V": 0.0}, "structure": {"cell": {"a": 4.718, "c": 12.032}, "sites": [["Si", "2b", 0, 0, 0], ["P", "4f", "1/3", "2/3", 0.12], ["O", "2c", "1/3", "2/3", 0.25], ["O", "12i", 0.0637, 0.3298, 0.086]], "relaxed_in": "r²SCAN", "starting_structure": "a measured one from the Crystallography Open Database"}, "ground_state": {"method": "r²SCAN", "program": "dft", "energy_above_hull_meV_per_atom": 6, "magnetic_order": "none"}, "notes_on_the_results": {"notes": ["It is zero, since the crystal has an inversion centre.", "The remaining notes are on the crystal's structure and ground state.", "The crystal's relaxation began in space group P6_3 with 20 atoms in the primitive cell, and ended within 0.03 Å of the higher symmetry of space group P6_3/m.", "The crystal lies 6 meV per atom above another structure of this formula, a measured one (COD 8103663) in space group P2_1/c."]}}